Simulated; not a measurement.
{"formula": "K3Sr2IrO6", "space_group": "C2/m", "property": "relaxed structure and formation energy", "method": {"name": "r²SCAN", "program": "our DFT code", "known_error": "On oxides and halides in our tests, it missed measured formation enthalpies by 0.07 eV per atom and volumes by 1% on average. Its competing phases and elements may have used any of our builds. Put on one zero, their energies agreed within 0.13 meV per atom in nine of ten, but about one magnetic run in fifty ended in another state."}, "notes": ["A learned potential took the relaxation's first steps, and DFT finished it. No distortion of lower symmetry was looked for, except any that an order of spins or orbitals brings, so the crystal may be unstable against one.", "The values with spin–orbit coupling rest on a further run, with no atom moved and the spins started along c. All the others leave it out. In our tests on six compounds, our DFT code and VASP differed by 0.01 eV per atom on average in the coupling's effect on the formation energy.", "The hull is built from a list of measured and predicted phases of these elements, in the same method. Most of those were relaxed by a learned potential and then loosely by DFT, which in a few left the potential's cell as it was.", "In our tests the cohesive energies of 22 transition metals missed by 0.4 eV per atom on average, and a compound carries its elements' errors in proportion.", "A label such as K1 counts that element's sites, in the structure's order.", "The formation energy is relative to bcc K, fcc Sr (ferromagnetic in r²SCAN, unlike the real metal; the moments lower that metal by about 8 meV per Sr atom), fcc Ir and O₂ molecules.", "Our list of phases has no other structure of this formula, so none was compared.", "Its gap is called direct or indirect in the zone of the magnetic cell, which is twice as large as the crystal's primitive cell and folds its bands.", "Its two gaps alone don't show whether spin–orbit coupling has inverted the bands.", "With spin–orbit coupling a gap in r²SCAN is usually too narrow, unless the bands are inverted, so it needn't be nearer the real one than the gap without.", "The magnetic orders were compared without spin–orbit coupling, which is strong on Ir, and can change which is lowest.", "r²SCAN can choose the wrong magnetic order, or give one to a crystal that really has none."], "caution": "Some of these results are doubtful; see the notes after them.", "structure": {"cell": {"a": 6.054, "b": 10.487, "c": 6.413, "beta": 108.29}, "sites": [["K", "2a", 0, 0, 0], ["K", "4g", 0, 0.3352, 0], ["Sr", "4h", 0, 0.1688, 0.5], ["Ir", "2d", 0, 0.5, 0.5], ["O", "4i", 0.2948, 0, 0.6834], ["O", "8j", 0.2055, 0.3597, 0.693]], "relaxed_in": "r²SCAN", "before_relaxation": {"source": "a calculated one, made by putting other elements into a structure from the Materials Project or the Crystallography Open Database and relaxing it with the learned potential PET-OMat", "space_group": "C2/m", "cell": {"a": 6.122, "b": 10.587, "c": 6.5, "beta": 108.66}, "sites": [["K", "2a", 0, 0, 0], ["K", "4g", 0, 0.338, 0], ["Sr", "4h", 0, 0.1674, 0.5], ["Ir", "2d", 0, 0.5, 0.5], ["O", "4i", 0.287, 0, 0.6861], ["O", "8j", 0.2027, 0.3612, 0.6906]]}}, "values": {"formation_energy_eV_per_atom": -1.883, "energy_above_hull_meV_per_atom": 35, "cohesive_energy_eV_per_atom": 4.41, "band_gap_eV": 0.44, "gap_is_direct": true, "least_direct_gap_eV": 0.44, "density_g_per_cm3": 4.99, "volume_Å3_per_atom": 16.11, "magnetic_order": "antiferromagnetic", "kind_of_order_is_decided_in_this_method": true, "net_moment_μB_per_formula_unit": 0.0, "formation_energy_with_spin_orbit_eV_per_atom": -1.894, "band_gap_with_spin_orbit_eV": 0.28, "dimensions_of_bonding": 3, "is_polar": false, "nearest_neighbours_Å": {"Ir–O": 1.96, "Sr–O": 2.47, "K–O": 2.65}, "neighbours": {"K1": "6 O (4 at 2.65 and 2 at 3.10 Å)", "K2": "6 O (2 at 2.65, 2 at 2.66 and 2 at 3.01 Å)", "Sr": "6 O (2 at 2.47, 2 at 2.49 and 2 at 2.53 Å)", "Ir": "6 O (2 at 1.96 and 4 at 2.07 Å) [IrO₆ octahedron]", "O1": "1 Ir at 1.96 Å, 2 Sr at 2.53 Å and 3 K (2 at 2.66 and 1 at 3.10 Å)", "O2": "1 Ir at 2.07 Å, 2 Sr at 2.47 and 2.49 Å and 3 K (2 at 2.65 and 1 at 3.01 Å)"}, "shortest_distances_of_other_pairs_Å": {"K–K": 3.46, "Sr–Sr": 3.47, "Sr–Ir": 3.47, "K–Ir": 3.64, "K–Sr": 3.65}, "lowest_mixture_of_other_formulas": [{"formula": "K3IrO4", "space_group": "I4/mmm", "share_of_atoms": 0.667, "formation_energy_eV_per_atom": -1.39, "structure_is_from": "Alexandria"}, {"formula": "SrO", "space_group": "Fm-3m", "share_of_atoms": 0.333, "formation_energy_eV_per_atom": -2.976, "structure_is_from": "the Materials Project"}], "energy_above_that_mixture_meV_per_atom": 35}, "notes_on_the_results": {"notes": ["Through its 6 O, Sr shares edges with 3 Sr and 3 Ir. Through its 6 O, Ir shares edges with 6 Sr. That count leaves out K.", "Without a U, the gap in r²SCAN of a compound with moments on an open d shell can be several times too narrow.", "By the formula's charges, its Ir has four 5d electrons, and in an octahedron spin–orbit coupling usually leaves such an ion with no moment (J = 0). So the real crystal may well have no moments on Ir, and no order of them. In our tests K₂OsBr₆ and Ba₂YIrO₆ kept their moments even with the coupling, though both are really non-magnetic (Warzanowski et al., doi:10.1103/PhysRevB.108.125120, 2023; and Hammerath et al., arXiv:1707.06027, 2017)."]}, "run_times": {"relaxation_and_ground_state": ["Our DFT code, r²SCAN single point, 3 runs (12 atoms): from 9 s (4×4×4 k-mesh, light settings) to 31 s (60 k-points, spin-polarised) on 4 vCPUs (Intel Xeon), summing to 54 s.", "Our DFT code, r²SCAN single point, 10 runs (spin-polarised): from 9 s (24 atoms, 32 k-points, light settings) to 27 s (48 atoms, 16 k-points, light settings) on 16 vCPUs (Intel Xeon), summing to 2.4 min.", "Our DFT code, r²SCAN relaxation (12 atoms, 200 k-points, spin-polarised, 9 steps): 30 s on 16 vCPUs (AMD EPYC).", "Our DFT code, r²SCAN single point with band energies, 3 runs (24 atoms, spin-polarised): from 18 s (32 k-points, bands at 14 k-points) to 94 s (108 k-points, bands at 121 k-points) on 16 vCPUs (Intel Xeon), summing to 2.5 min.", "Our DFT code, r²SCAN+SOC single point with band energies, 2 runs (24 atoms, 32 k-points): 47 s (with a search for the band edges over many further k-points) and 62 s (bands at 14 k-points) on 16 vCPUs (Intel Xeon).", "Together these used 2.0 vCPU-hours."]}}